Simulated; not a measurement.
{"fragment": "CHCHCHCHCHCHCC", "formula": "C8H6", "face": "Cu(111)", "about": "Part of a network of reactions for the thermal atomic layer deposition of Cu on itself. The slab was cut from the crystal at rev-vdW-DF2's lattice (a = 3.608 Å), and is 6.2 Å thick, with its lowest 50% of atoms held. In rev-vdW-DF2's tests of this slab with Cl, CO and an adatom, a finer k-mesh than the energies' moved an energy of adsorption by up to 0.02 eV (1.4%), a wider cell (where the site was the same) by 0.03 eV (2.2%), and more held layers by 0.04 eV (3.0%), where the percentages are of those energies' mean size.", "method": "Plane-wave PAW DFT. rev-vdW-DF2 made the structures and vibrations, from starts that learned potentials proposed, and r²SCAN+rVV10, optB88-vdW and RPBE are single points on those structures. optB88-vdW is close kin to rev-vdW-DF2, so their agreement shows little, and RPBE has no dispersion, so it binds large fragments too weakly. A star marks what is adsorbed. Each fragment is alone in its cell on a clean face, where a film that grows is crowded and rough. Energies are electronic, with no zero-point energy unless they say so. The slab is Cu64, with its lowest 32 atoms held, in a cell of 0.90 nm² by 22.5 Å, with a dipole correction. Its k-mesh is 2×2 shifted for structures and 4×4 shifted for energies, which are extrapolated from a Gaussian smearing of 0.2 eV. Each energy had a search for lower electronic states. rev-vdW-DF2's also tested for a magnet, and the other methods have spin only where it found one. Free molecules and solids were relaxed in rev-vdW-DF2 too, in cells and meshes of their own, and each method has one cutoff for them and the slab. Atoms count as bonded within 1.22 times the sum of their covalent radii plus 0.1 Å, and hollows of different stacking aren't told apart. Wavenumbers are with the slab held still, so by the reduced mass the stretch of a bond to one of its atoms is too low, by up to about half where that atom is much the lighter.", "search": "The learned potential PET-MAD relaxed 112 starts, which were made by docking it at random sites. It then tried 96 changes to the lowest. Another learned potential relaxed 144 more starts. DFT relaxed 5 of the proposed structures.", "known_errors": ["Against 9 binding energies of H, O and small molecules on Ru, Rh and Ir, derived from measurements, the mean absolute error was 0.33 eV (29% of the mean size) in rev-vdW-DF2, 0.49 (43%) in r²SCAN+rVV10, 0.33 (29%) in optB88-vdW and 0.29 (25%) in RPBE. In rev-vdW-DF2, all of them were too strong. RPBE's error is mostly that of NH₃ and two alkanes, which it binds too weakly or not at all. In rev-vdW-DF2, 7 differences between them of over 0.2 eV (0.61 on average) were 25% off, and 100% had the right sign. So rev-vdW-DF2 missed our pass mark (0.2 eV and 25%, with differences under 50% off and 85% right in sign). Trends between faces are barely tested. No measured case had a halogen, a precursor or a large ligand, or was on Mo or a compound.", "A random 75 early fragments were searched again, about three times as hard and from another seed. In rev-vdW-DF2 that found a state over 0.1 eV lower (3% of a mean formation energy) in 6 of them, by at most 0.8 eV. The larger ones among them had had about 50 to 65 starts on PET-MAD, where later ones have 112."], "first_starts_that_became_something_else_on_PET-MAD": {"cyclo[C(C)CHCHCHCHCHCH]*": 3, "cyclo[CH(CC)CHCHCHCHCH]*": 2, "cyclo[CCCHCHCHCHCHCH]*": 2, "cyclo[CH(CHCC)CHCHCHCH]*": 2, "others": 5}, "formation_energy_eV": {"reaction": "8 CH4(g) → CHCHCHCHCHCHCC* + 13 H2(g)", "rev-vdW-DF2": 11.15, "r²SCAN+rVV10": 11.67, "optB88-vdW": 11.15, "RPBE": 14.01, "range": "2.86 eV, 24% of their mean size (0.52 eV without RPBE)", "signs": "agree"}, "in_rev-vdW-DF2": {"bonded": "C to 3 Cu (×2); C to 1 Cu (×5)", "bonds_to_the_slab_Å": {"C1–Cu(s)": [1.92, 2.14, 2.15], "C2–Cu(s)": [2.24], "C3–Cu(s)": [2.34], "C7–Cu(s)": [2.18], "C9–Cu(s)": [2.35], "C11–Cu(s)": [2.23], "C13–Cu(s)": [1.99, 2.16, 2.2]}, "own_bonds_Å": {"C1–C2": 1.27, "C2–C3": 1.41, "C3–C5": 1.4, "C5–C7": 1.44, "C7–C9": 1.41, "C9–C11": 1.45, "C11–C13": 1.4}, "bader_charge_e": -1.14, "bader_charges_e": {"C1": -0.29, "C2": -0.42, "C3": -0.01, "C5": -0.05, "C7": -0.1, "C9": -0.09, "C11": -0.08, "C13": -0.39}, "work_function_eV": {"clean": 5.02, "with_it": 4.14}, "d_band_centre_of_the_bonded_atoms_when_clean_eV": -2.44, "largest_move_of_a_slab_atom_Å": 0.15, "wavenumbers_cm-1": "84 113 144 184 192 225 244 258 297 303 352 368 385 459 480 640 697 727 756 786 860 876 889 897 959 1067 1145 1154 1212 1243 1306 1377 1397 1415 1469 1856 2810 2976 3024 3039 3058 3076", "poses_and_their_eV_above_it_on_the_structures_mesh": [["C to 3 Cu (×2); C to 1 Cu (×5)", 0.0], ["C to 3 Cu; C to 2 Cu (×2); C to 1 Cu (×4)", 0.1], ["C to 3 Cu (×2); C to 1 Cu (×4)", 0.12], ["C to 3 Cu; C to 1 Cu (×2); C to 2 Cu", 0.23], ["C to 3 Cu (×2); C to 1 Cu", 0.27]], "structure_Å": "C1 0.00 0.00 1.43; C2 0.91 0.75 1.91; C3 2.02 1.49 2.35; H4 1.86 2.52 2.70; C5 3.31 0.95 2.37; H6 4.14 1.61 2.63; C7 3.58 -0.45 2.21; H8 2.73 -1.13 2.36; C9 4.86 -1.04 2.22; H10 4.89 -2.10 2.51; C11 6.13 -0.34 2.23; H12 6.89 -0.78 2.89; C13 6.42 0.84 1.54; H14 7.36 1.30 1.96; Cu(s) -1.14 -0.75 0.08; Cu(s) 1.39 -0.76 -0.03; Cu(s) 0.10 1.59 -0.01; Cu(s) 2.72 1.59 0.12; Cu(s) 3.94 -0.74 0.08; Cu(s) 6.55 -0.73 0.07; Cu(s) 7.78 1.55 -0.03; Cu(s) 5.28 1.60 0.09"}, "run_times": ["a search for a fragment's poses with the learned potential PET-MAD (78 atoms): 843 s on 16 vCPUs (AMD EPYC).", "relaxations with a learned potential, and not DFT (78 atoms): 24 s on one shared H100.", "rev-vdW-DF2 relaxation of a slab, 6 runs (64 to 78 atoms): 33 to 207 s each on 16 vCPUs (AMD EPYC, Intel Xeon).", "rev-vdW-DF2 single point on a slab, with a search for lower electronic states, 3 runs (64 to 78 atoms): 61 to 442 s each on 16 vCPUs (AMD EPYC, Intel Xeon).", "r²SCAN+rVV10 single point on a slab, with a search for lower electronic states, 2 runs (64 to 78 atoms): 156 to 171 s each on 16 vCPUs (AMD EPYC).", "optB88-vdW single point on a slab, with a search for lower electronic states, 2 runs (64 to 78 atoms): 51 to 125 s each on 16 vCPUs (AMD EPYC, Intel Xeon).", "RPBE single point on a slab, with a search for lower electronic states, 2 runs (64 to 78 atoms): 42 to 179 s each on 16 vCPUs (AMD EPYC, Intel Xeon).", "rev-vdW-DF2 force constants of an adsorbate by finite differences in the DFT code, 3 runs (78 atoms): 343 to 438 s each on 16 vCPUs (AMD EPYC)."]}